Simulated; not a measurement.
{"material": "amorphous Hf₅₈Al₄₂ oxide", "family": "amorphous high-κ oxides", "design": {"base": "Al", "second": "Hf", "second_percent": 58, "third": null, "third_percent": 0, "fourth": null, "fourth_percent": 0, "nitrogen": 0}, "nominal_atomic_percent": {"Al": 15.05, "Hf": 20.79, "O": 64.16}, "method": "One cell of this glass, which learned potentials quenched from the melt and DFT then relaxed. One cell's values scatter about the glass's. Springs kept the hot anions from pairing. So fast a quench leaves more disorder than a real glass has, and the composition may really crystallise or unmix. VASP then calculated the cells in r²SCAN+rVV10 at one k-point, without spin. A cell counts as relaxed if no force is over 0.15 eV/Å. A learned potential proposes how the ions follow a strain or a field, and directions in which it slides are pinned. That can leave one cell's modulus a fifth too high. The moduli are Voigt's averages, an upper bound. Neighbours are counted within 1.32 times the cation's usual distance to its three nearest anions, and their means are over the cations. The mean bond length averages each kind of bond's median. The formation energy is from the elements' crystals and molecules, whose runs had their own cutoff and k-meshes, with no correction. The electrons' responses are plain r²SCAN's. The spectrum is of independent electrons on a finer mesh, with the empty bands raised by HSE06's shift. Tauc's line is fitted where α is 30,000 to 200,000 per cm, and no gap is given where it ends well below the cells' lowest transitions. The index is at 633 nm, from ε∞ in a finite field, with that spectrum's dispersion.", "check_against_measurements": {"summary": "Against measurements on dense films and bulk glasses of oxides and oxynitrides, this method's mean error, and its root-mean-square error in a change, were: density 1% low and 5% (45 cases); Young's modulus 18% low and 21% (29 cases); index 1% high and 3% (34 cases); dielectric constant κ 3% low and 37% (76 cases); Tauc gap 13% low and 23% (31 cases, and 1 with no value). Over amorphous materials of all sorts, they were 1% high and 2% for 50 bond lengths, and 1% high and 13% for 53 coordination numbers. No formation energy or thermal conductivity was compared.", "properties": {"density": {"bar": "met", "least_change_taken_as_resolved": "12%"}, "Young's modulus": {"bar": "missed, with an error in a change of 21% (23% among films), against a bar of 11% and 64% for predicting no change", "least_change_taken_as_resolved": "26%"}, "refractive index": {"bar": "missed, with an error in a change of 4.1% among films, against a bar of 3.5% and 19% for predicting no change", "least_change_taken_as_resolved": "7%"}, "dielectric constant κ": {"bar": "missed, with an error in a change of 37% (45% among films), against a bar of 15% and 90% for predicting no change", "least_change_taken_as_resolved": "57%"}, "Tauc gap": {"bar": "missed, with an error in a change of 23%, against a bar of 9% and 39% for predicting no change", "least_change_taken_as_resolved": "26%"}, "mean bond length": {"bar": "missed, with an error in a change of 2.7% among films, against a bar of 2% and 22% for predicting no change", "least_change_taken_as_resolved": "4%"}, "mean coordination number": {"bar": "missed, with an error in a change of 13% (15% among films), against a bar of 10% and 69% for predicting no change", "least_change_taken_as_resolved": "17%"}}}, "atoms_in_the_cell": {"Al": 14, "Hf": 21, "O": 63}, "density_g_per_cm3": 7.965, "youngs_modulus_gpa": 152.431, "mean_coordination": 6.2, "mean_bond_length_angstrom": 2.052, "formation_energy_ev_per_atom": -3.543, "static_dielectric_constant": 17.875, "refractive_index": 2.012, "tauc_gap_ev": 5.557, "bulk_modulus_gpa": 149.418, "shear_modulus_gpa": 57.306, "electronic_dielectric_constant": 3.948, "hse06_gap_between_levels_at_gamma_ev": 5.494, "failures": [], "structure_from_the_learned_potential": {"cubic_cell_side_angstrom": 10.243, "positions_angstrom": {"Al": [[6.931, 7.484, 9.447], [8.991, 1.668, 2.611], [1.605, 1.261, 3.208], [1.758, 7.953, 7.525], [3.184, 4.395, 10.117], [6.72, 9.942, 7.627], [0.637, 5.056, 9.191], [4.268, 6.908, 10.093], [0.853, 7.093, 2.4], [2.015, 6.212, 4.77], [3.683, 5.37, 2.754], [0.011, 5.212, 6.694], [1.381, 7.561, 10.19], [9.984, 10.023, 7.989]], "Hf": [[8.328, 5.111, 4.251], [6.945, 0.535, 0.847], [8.211, 2.141, 5.63], [7.819, 4.444, 1.095], [0.994, 2.602, 5.64], [3.968, 9.622, 9.081], [3.85, 1.945, 1.143], [0.745, 3.962, 1.985], [8.176, 7.929, 1.962], [8.887, 2.582, 9.009], [6.549, 9.876, 4.34], [3.695, 0.668, 5.948], [3.397, 4.798, 6.753], [5.259, 7.121, 4.969], [6.5, 5.224, 7.572], [5.744, 2.389, 8.627], [8.351, 7.782, 6.381], [0.327, 9.464, 4.675], [3.917, 8.957, 2.428], [5.764, 2.936, 3.536], [0.615, 10.131, 0.759]], "O": [[7.287, 1.038, 8.975], [8.387, 9.252, 7.799], [4.581, 8.461, 0.576], [6.994, 3.643, 4.991], [5.04, 1.432, 4.696], [0.969, 9.881, 2.817], [2.216, 8.045, 1.503], [10.123, 8.111, 1.152], [10.16, 3.945, 7.974], [4.951, 0.753, 7.594], [0.364, 8.856, 6.637], [9.951, 0.882, 9.462], [3.808, 5.629, 0.932], [8.642, 9.076, 4.679], [0.799, 8.904, 9.133], [6.449, 8.539, 6.062], [4.405, 3.23, 9.817], [1.184, 7.676, 4.092], [8.206, 2.186, 0.908], [1.81, 5.555, 2.979], [5.831, 2.161, 1.7], [2.559, 0.371, 0.151], [9.379, 6.276, 2.772], [7.442, 1.499, 3.668], [2.896, 7.553, 9.103], [7.586, 3.097, 7.416], [5.052, 3.749, 7.314], [2.214, 3.282, 0.806], [1.503, 4.727, 5.806], [0.502, 6.438, 8.023], [7.378, 8.807, 0.317], [2.541, 6.92, 6.305], [0.449, 1.779, 1.806], [1.848, 0.675, 5.027], [2.444, 4.766, 8.599], [6.807, 7.774, 3.524], [7.706, 6.416, 0.63], [9.868, 1.42, 6.967], [1.541, 2.986, 3.706], [5.056, 0.818, 10.097], [9.828, 1.377, 4.338], [4.073, 3.627, 2.665], [2.863, 2.559, 6.443], [2.889, 9.5, 7.331], [9.499, 3.856, 5.486], [1.126, 5.872, 0.467], [5.787, 8.758, 8.585], [3.776, 5.369, 4.686], [3.248, 0.769, 2.675], [8.668, 10.151, 1.97], [7.06, 6.087, 5.618], [7.845, 6.681, 8.078], [4.477, 9.13, 4.633], [5.792, 9.891, 2.396], [4.244, 7.072, 3.107], [6.752, 4.768, 2.774], [4.907, 6.199, 6.813], [7.083, 0.643, 6.148], [9.732, 4.085, 0.159], [5.627, 6.208, 9.262], [9.531, 6.343, 5.554], [9.1, 3.634, 2.783], [7.063, 3.886, 9.549]]}}, "structure_relaxed_by_dft": {"cubic_cell_side_angstrom": 10.229, "positions_angstrom": {"Al": [[6.929, 7.466, 9.448], [8.974, 1.672, 2.606], [1.605, 1.27, 3.205], [1.767, 7.942, 7.505], [3.185, 4.383, 10.1], [6.706, 9.919, 7.611], [0.633, 5.04, 9.178], [4.26, 6.899, 10.081], [0.854, 7.077, 2.384], [2.01, 6.211, 4.755], [3.686, 5.36, 2.754], [0.016, 5.213, 6.681], [1.37, 7.544, 10.16], [9.976, 10.013, 7.98]], "Hf": [[8.306, 5.108, 4.251], [6.939, 0.527, 0.839], [8.201, 2.139, 5.615], [7.789, 4.422, 1.094], [0.993, 2.612, 5.637], [3.973, 9.604, 9.074], [3.85, 1.944, 1.134], [0.74, 3.964, 1.978], [8.164, 7.912, 1.97], [8.876, 2.574, 8.996], [6.534, 9.87, 4.338], [3.681, 0.663, 5.944], [3.403, 4.791, 6.737], [5.237, 7.119, 4.973], [6.5, 5.217, 7.564], [5.739, 2.384, 8.602], [8.34, 7.777, 6.368], [0.319, 9.464, 4.663], [3.897, 8.957, 2.427], [5.745, 2.931, 3.539], [0.621, 10.113, 0.763]], "O": [[7.282, 1.029, 8.96], [8.382, 9.24, 7.786], [4.577, 8.449, 0.578], [6.979, 3.645, 4.989], [5.046, 1.416, 4.7], [0.987, 9.869, 2.809], [2.206, 8.045, 1.476], [10.099, 8.096, 1.154], [10.153, 3.935, 7.951], [4.949, 0.73, 7.579], [0.364, 8.84, 6.619], [9.94, 0.886, 9.451], [3.783, 5.626, 0.934], [8.617, 9.066, 4.662], [0.794, 8.896, 9.119], [6.431, 8.54, 6.062], [4.407, 3.226, 9.805], [1.174, 7.67, 4.076], [8.194, 2.184, 0.906], [1.815, 5.548, 2.975], [5.831, 2.142, 1.711], [2.571, 0.376, 0.153], [9.371, 6.248, 2.762], [7.433, 1.509, 3.671], [2.895, 7.544, 9.081], [7.574, 3.093, 7.405], [5.049, 3.745, 7.301], [2.205, 3.278, 0.797], [1.506, 4.727, 5.79], [0.517, 6.432, 8.01], [7.383, 8.789, 0.321], [2.558, 6.916, 6.279], [0.446, 1.778, 1.804], [1.841, 0.681, 5.018], [2.44, 4.757, 8.587], [6.792, 7.74, 3.532], [7.69, 6.398, 0.64], [9.856, 1.415, 6.957], [1.534, 2.994, 3.698], [5.058, 0.82, 10.08], [9.815, 1.373, 4.327], [4.061, 3.617, 2.646], [2.866, 2.561, 6.43], [2.871, 9.492, 7.324], [9.483, 3.856, 5.48], [1.106, 5.861, 0.475], [5.787, 8.733, 8.583], [3.796, 5.339, 4.677], [3.249, 0.785, 2.679], [8.649, 10.138, 1.982], [7.053, 6.087, 5.628], [7.842, 6.674, 8.075], [4.456, 9.122, 4.628], [5.78, 9.865, 2.397], [4.219, 7.07, 3.11], [6.726, 4.757, 2.771], [4.905, 6.194, 6.818], [7.084, 0.645, 6.149], [9.712, 4.077, 0.149], [5.621, 6.19, 9.261], [9.524, 6.339, 5.539], [9.078, 3.625, 2.779], [7.045, 3.866, 9.531]]}}, "run_times": ["melt and quench on the learned potential PET-MAD-S 1.6 (with VASP's single points, to correct its pressure), 4 runs (98 to 103 atoms): 2,919 to 6,478 s each on 4 vCPUs (AMD EPYC, Intel Xeon).", "r²SCAN+rVV10 relaxation in VASP, 6 runs (98 to 103 atoms): 214 to 1,431 s each on 16 vCPUs (AMD EPYC, Intel Xeon).", "r²SCAN response to a field in VASP, 4 runs (98 to 103 atoms): 679 to 1,940 s each on 16 vCPUs (AMD EPYC).", "r²SCAN+rVV10 force constants in VASP, 4 runs (98 to 103 atoms): 515 to 835 s each on 16 vCPUs (AMD EPYC, Intel Xeon).", "r²SCAN+rVV10 elastic constants in VASP, 6 runs (98 to 103 atoms): 656 to 1,142 s each on 16 vCPUs (AMD EPYC, Intel Xeon).", "HSE06 levels in VASP, 4 runs (98 to 103 atoms): 139 to 243 s each on 16 vCPUs (AMD EPYC, Intel Xeon).", "r²SCAN optical spectrum in VASP, 4 runs (98 to 103 atoms): 424 to 606 s each on 16 vCPUs (AMD EPYC, Intel Xeon).", "melt and quench on the learned potential PET-MAD-S 1.6, 2 runs (103 atoms): 4,311 to 4,903 s each on 4 vCPUs (Intel Xeon)."]}